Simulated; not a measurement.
{"formula": "SrZrSi3O9", "space_group": "P-6c2", "property": "relaxed structure and formation energy", "method": {"name": "r²SCAN", "program": "dft", "known_error": "On oxides and halides in our tests, it missed measured formation enthalpies by 0.07 eV per atom and volumes by 1% on average. Its competing phases and elements may have used any of our builds. Put on one zero, their energies agreed within 0.13 meV per atom in nine of ten, but about one magnetic run in fifty ended in another state."}, "notes": ["A learned potential took the relaxation's first steps, and DFT finished it. No distortion of lower symmetry was looked for, except any that an order of spins or orbitals brings, so the crystal may be unstable against one.", "The hull is built from a list of measured and predicted phases of these elements, in the same method. Most of those were relaxed by a learned potential and then loosely by DFT, which in a few left the potential's cell as it was.", "In our tests the cohesive energies of 22 transition metals missed by 0.4 eV per atom on average, and a compound carries its elements' errors in proportion.", "A label such as O1 counts that element's sites, in the structure's order.", "Our list of phases has no other structure of this formula, so none was compared.", "The gap in r²SCAN is typically 20 to 30% too narrow, by our tests."], "values": {"formation_energy_eV_per_atom": -3.272, "energy_above_hull_meV_per_atom": 10, "cohesive_energy_eV_per_atom": 6.63, "band_gap_eV": 5.36, "gap_is_direct": false, "least_direct_gap_eV": 5.54, "density_g_per_cm3": 3.52, "volume_Å3_per_atom": 13.7, "magnetic_order": "none", "dimensions_of_bonding": 3, "is_polar": false, "nearest_neighbours_Å": {"Si–O": 1.61, "Zr–O": 2.09, "Sr–O": 2.64}, "neighbours": {"Sr": "6 O at 2.64 Å", "Zr": "6 O at 2.09 Å [ZrO₆ octahedron, angles 82 to 95°]", "Si": "4 O (2 at 1.61 and 2 at 1.63 Å) [SiO₄ tetrahedron, angles 107 to 113°]", "O1": "2 Si at 1.63 Å (133° apart)", "O2": "1 Si at 1.61 Å, 1 Zr at 2.09 Å (Si–O–Zr 134°) and 1 Sr at 2.64 Å"}, "shortest_distances_of_other_pairs_Å": {"Si–Si": 2.99, "Zr–Si": 3.41, "Sr–Si": 3.7, "Sr–Zr": 3.83}, "lowest_mixture_of_other_formulas": [{"formula": "ZrSiO4", "space_group": "I4_1/amd", "share_of_atoms": 0.429, "formation_energy_eV_per_atom": -3.422, "structure_is_from": "the Materials Project"}, {"formula": "SrSiO3", "space_group": "C2/c", "share_of_atoms": 0.357, "formation_energy_eV_per_atom": -3.271, "structure_is_from": "the Materials Project"}, {"formula": "SiO2", "space_group": "P3_221", "share_of_atoms": 0.214, "formation_energy_eV_per_atom": -3.021, "structure_is_from": "the Materials Project"}], "energy_above_that_mixture_meV_per_atom": 10}, "structure": {"cell": {"a": 6.632, "c": 10.071}, "sites": [["Sr", "2a", 0, 0, 0], ["Zr", "2c", "1/3", "2/3", 0], ["Si", "6k", 0.4323, 0.0531, 0.25], ["O", "6k", 0.4202, 0.2929, 0.25], ["O", "12l", 0.0866, 0.3917, 0.1162]], "relaxed_in": "r²SCAN", "before_relaxation": {"source": "a guess, made by putting other elements into a known structure and scaling its cell", "space_group": "P-6c2", "cell": {"a": 6.67, "c": 9.908}, "sites": [["Sr", "2a", 0, 0, 0], ["Zr", "2c", "1/3", "2/3", 0], ["Si", "6k", 0.4464, 0.055, 0.25], ["O", "6k", 0.4214, 0.2826, 0.25], ["O", "12l", 0.0843, 0.409, 0.1172]]}}, "notes_on_the_results": {"notes": ["Through its 6 O, Sr shares edges with 3 Zr, and corners with 6 Si. Through its 6 O, Zr shares edges with 3 Sr, and corners with 6 Si. Through its 4 O, Si shares corners with 2 Sr, 2 Zr and 2 Si (Si–O–Si 133°).", "The formation energy is relative to fcc Sr (ferromagnetic in r²SCAN, unlike the real metal; the moments lower that metal by about 8 meV per Sr atom), ω-Zr (lower in r²SCAN than its usual form), diamond Si and O₂ molecules.", "No moments survive from a start with parallel spins.", "The band gap is indirect, from K to Γ. The least direct gap lies at Γ."]}, "run_times": {"relaxation_and_ground_state": ["The learned potential PET-MAD, first guess at the structure, which DFT may not use (28 atoms): 18 s on 4 vCPUs (AMD EPYC).", "r²SCAN single point, 2 runs (28 atoms): 38 s (144 k-points) and 43 s (48 k-points, spin-polarised) on 4 vCPUs (AMD EPYC).", "r²SCAN relaxation (28 atoms, 48 k-points, 5 steps): 12 s on 16 vCPUs (AMD EPYC).", "r²SCAN single point with band energies, 2 runs (28 atoms, 48 k-points): 11 s (bands at 18 k-points) and 21 s (bands at 40 k-points) on 16 vCPUs (AMD EPYC).", "Together these used 18 vCPU-minutes."]}}